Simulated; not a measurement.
{"formula": "Sb8Se3S9", "space_group": "P-1", "property": "vacancy", "of": {"defect": "Sb vacancy", "site": ["Sb", "2i", 0.113, 0.3342, 0.9701], "charge": 0}, "method": {"name": "r²SCAN+rVV10 supercell, relaxed in a fixed cell", "program": "dft", "known_error": "In 25 pure metals the vacancy's energy was 0.3 eV from the measured one on average and up to 1.1 eV off, and five vacancies other than O's in compounds with a gap were 0.2 to 1.1 eV too low; no alloy or metallic compound was checked, and of magnetic compounds only two oxides, whose O vacancies were 0.3 and 0.9 eV too high."}, "notes": ["Those differ slightly, which adds to the error of any difference between the runs, and can by itself fail a check.", "It is in a supercell of 80 atoms that repeats every 12.2 Å.", "In the compound the chemical potential of Sb is at most its element's, and wherever it is lower, the vacancy costs less by as much.", "Only the neutral defect was calculated, though in a crystal with a gap a charged one may cost less.", "An element's sites are numbered in the order in which the structure lists them.", "The values leave out spin–orbit coupling.", "The remaining notes are on the crystal's structure and ground state.", "The gap in r²SCAN+rVV10 is typically 20 to 30% too narrow, by our tests."], "values": {"formation_energy_with_its_atom_put_in_its_element_eV": 2.22, "the_same_with_no_atom_moved_eV": 3.73, "element_as": "rhombohedral Sb (space group R-3m)", "change_of_net_moment_muB": 1.0}, "structure": {"cell": {"a": 7.746, "b": 11.295, "c": 12.222, "alpha": 90.31, "beta": 108.35, "gamma": 90}, "sites": [["Sb", "2i", 0.0511, 0.4671, 0.3536], ["Sb", "2i", 0.113, 0.3342, 0.9701], ["Sb", "2i", 0.1396, 0.8228, 0.5312], ["Sb", "2i", 0.2049, 0.96, 0.1508], ["Sb", "2i", 0.3083, 0.0334, 0.8532], ["Sb", "2i", 0.3606, 0.168, 0.473], ["Sb", "2i", 0.3928, 0.6721, 0.0293], ["Sb", "2i", 0.4448, 0.5336, 0.6462], ["Se", "2i", 0.0186, 0.1958, 0.7832], ["Se", "2i", 0.0961, 0.8691, 0.944], ["Se", "2i", 0.2711, 0.3048, 0.2863], ["S", "2i", 0.0633, 0.0613, 0.3783], ["S", "2i", 0.1461, 0.3757, 0.5458], ["S", "2i", 0.187, 0.5591, 0.1204], ["S", "2i", 0.2284, 0.6893, 0.7044], ["S", "2i", 0.3143, 0.4431, 0.8739], ["S", "2i", 0.3492, 0.6203, 0.4515], ["S", "2i", 0.3983, 0.1231, 0.0468], ["S", "2i", 0.4345, 0.9414, 0.6212], ["S", "2i", 0.4776, 0.8063, 0.2051]], "relaxed_in": "r²SCAN+rVV10", "starting_structure": "an ordered model of a disordered alloy, made by putting other elements into a structure from the Materials Project or the Crystallography Open Database and relaxing it with the learned potential PET-OMat"}, "ground_state": {"method": "r²SCAN+rVV10", "program": "dft", "energy_above_hull_meV_per_atom": 4, "magnetic_order": "none"}, "notes_on_the_results": {"notes": ["Of the sites that DFT relaxed, the cheapest is Sb2.", "Relaxing moves the nearest atoms: 2 S by between 0.80 Å inwards and 0.25 Å outwards; 1 Se by 0.09 Å inwards. The distances that shorten by 0.4 Å or more, to under 3.6 Å, are 1 S–Se from 3.56 to 2.14 Å, 2 S–Sb from 3.10 to 2.56 Å and 1 S–S from 4.14 to 3.54 Å. One further Sb atom moves by 0.7 Å.", "The crystal's gap in r²SCAN+rVV10 is 1.31 eV, and the vacancy leaves 1.0 empty states about 0.2 eV above the valence band.", "A learned potential (PET-OMat) gave DFT its first guesses. It also pushed the atoms around this vacancy to look for other minima, and the lowest that it reached in that way led DFT to the form that counts. Such a search can miss a still lower one. 12 further starting structures for DFT, on three of the sites, had a new bond between two of the vacancy's anions. Those gave no clearly lower form. Also relaxed: Sb4 from its first guess, 0.01 eV higher (its largest move is Se's 1.92 Å and its shortest new contact is Se–Se at 2.34 Å); Sb3 from a pushed guess, 0.03 eV higher (its largest move is S's 1.37 Å and its shortest new contact is S–S at 2.07 Å); Sb6 from a pushed guess, 0.05 eV higher (its largest move is S's 1.27 Å and its shortest new contact is S–Se at 2.21 Å); Sb4 from a starting structure with bonded anions, 0.11 eV higher; Sb8, 0.12 eV higher; Sb2 from a starting structure with bonded anions, 0.14 eV higher; Sb7 from a pushed guess, 0.15 eV higher; Sb5 from a pushed guess, 0.15 eV higher; Sb3 from a starting structure with bonded anions, 0.17 eV higher; Sb1, 0.18 eV higher; Sb2 from a starting structure with bonded anions, 0.22 eV higher; Sb3 from a starting structure with bonded anions, 0.25 eV higher; and 11 more."]}, "run_times": {"this_property": ["The learned potential PET-OMat, relaxations of a supercell with a vacancy (79 atoms, 8 defect positions): 2.2 min on 16 vCPUs (Intel Xeon).", "r²SCAN+rVV10 relaxation in a fixed cell, 58 runs (8 k-points): from 1.9 min (79 atoms, 7 steps) to 10 min (79 atoms, spin-polarised, 16 steps) on 16 vCPUs, summing to 4.1 h.", "r²SCAN+rVV10 single point, 90 runs: from 24 s (40 atoms, 16 k-points) to 3.8 min (79 atoms, 8 k-points, spin-polarised) on 16 vCPUs (AMD EPYC), summing to 2.8 h.", "r²SCAN+rVV10 single point (79 atoms, 8 k-points, spin-polarised): 11 min on 16 vCPUs (AMD EPYC).", "Together these used 114 vCPU-hours.", "Its runs, timed or not, include those on the perfect crystal, but not any shared ones behind its element's energy."]}}